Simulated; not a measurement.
{"material": "amorphous Ti₀.₇Ge₀.₃O₂ on InGaP₂", "family": "amorphous insulators on silicon, germanium and other cubic channels", "design": {"channel": "InGaP2", "host": "Ti", "guest": "Ge", "share": 0.3, "nitrogen": 0}, "what": "one periodic stack of amorphous Ti₀.₇Ge₀.₃O₂ and InGaP₂(001), with two interfaces", "formula": "Ga24In24Ti32Ge14O104P40", "method": "A stack is periodic, with two abrupt interfaces on InGaP₂(001), and has no native oxide, interlayer, hydrogen or fixed charge. Both of the channel's faces end in Ga and In. The insulator has just enough extra anions to take the electrons of the faces' cut bonds. The channel is an unstrained, ordered cell of eight atoms, and not a random alloy. The insulator was melted and quenched between the faces by the learned potential PET-MAD, with every mass set to 25 u, under restraints that keep the channel whole, its back bonds free of anions, the anions apart and the film unpolarised. Then r²SCAN relaxed it for up to about eight steps at one k-point, with the channel's inner planes held, and lined up the two sides by the potentials at their atoms. The insulator's edges are medians over 6 cells of the glass alone, which PET-MAD quenched and r²SCAN relaxed. They are from PBE0 with 1/ε∞ of exact exchange, in one snapshot of PET-MAD's zero-point and 300 K vibrations. The channel's edges are HSE06's at r²SCAN's lattice, with the valence edge raised as spin–orbit coupling raises r²SCAN's. The code is our DFT code, but for the channel's lattice and spin–orbit shift and the glass's ε∞, which are VASP's.", "check_against_measurements": {"summary": "This method failed its check, against internal photoemission from one group on 12 channels and photoemission from seven groups on silicon. Between channels, a change in the insulator's conduction edge over the channel's valence edge was 0.68 eV off (root mean square), where 0.5 was allowed and predicting no change gives 0.70. A change of insulator was 0.69 eV off for electrons, against 0.64, and 0.87 for holes, against 0.92. Without silica, both were about twice as far off as predicting no change. Against internal photoemission, the conduction edges of insulators other than silica lay 0.5 eV too low on silicon, on average, and 0.5 eV too high on germanium. Barriers for holes were 0.7 eV too high on average, and Al₂O₃'s and HfO₂'s on silicon 0.9 to 2.3 eV too high. Nine of the alloy channels weren't compared, SiGe among them. The channel's gap, which the barrier for electrons subtracts, is unchecked, as are the density, the permittivity and the bonds.", "properties": {}}, "caveats": ["The potential feels no long-range field, and it sets where the ions near the interface end up, and so the interface's dipole. Melting eight pairs again in r²SCAN moved their mean barriers by up to 0.7 eV, and the standard errors leave that out.", "A stack has a gap if r²SCAN gives it over 0.3 eV at its one k-point. The others are averaged in, and the mean is unsound if they are the majority.", "By our own rule, a cell is partly crystallised if its cations' strongest Bragg peak is over half a perfect crystal's. Glassy ones have 0.15 to 0.4 of it, and some lie between.", "The hybrid's gaps of these glasses can miss those of real films by about 2 eV either way. Silica's is 9.9 eV against a measured 8.9 (Afanas'ev and Stesmans, 2000)."], "this_stack": {"electron_barrier_ev": 1.533, "hole_barrier_ev": 2.279, "r2scan_gap_at_one_k_point_ev": 0.063}, "mean_of_all_stacks": {"electron_barrier_ev": 1.131, "hole_barrier_ev": 2.682, "percent_with_a_gap": 70.0}, "partly_crystallised": false, "strongest_bragg_peak_of_the_cations": 0.22, "mean_atom_of_the_channel_faces": {"bonds_to_insulator_anions": 2.438, "bonds_to_insulator_cations": 0.375, "bonds_along_the_face": 0.0, "share_with_under_four_bonds": 0.0}, "largest_force_left_ev_angstrom": 0.108, "quench_ps": 14.1, "structure_from_learned_potential": {"lattice_angstrom": [[11.355, 0.0, 0.0], [0.0, 11.355, 0.0], [0.0, 0.0, 33.911]], "sites_fractional": [["Ga", 0.0049, 0.9841, 0.41], ["In", 0.2159, 0.2184, 0.4185], ["Ga", 0.0039, 0.5089, 0.4098], ["In", 0.2725, 0.7864, 0.4177], ["Ga", 0.4906, 0.0007, 0.4205], ["In", 0.8031, 0.272, 0.4317], ["Ga", 0.5279, 0.5234, 0.4206], ["In", 0.766, 0.7571, 0.4175], ["P", 0.116, 0.3699, 0.375], ["P", 0.3859, 0.1346, 0.3779], ["P", 0.1231, 0.869, 0.3687], ["P", 0.3898, 0.6306, 0.3805], ["P", 0.6262, 0.3709, 0.3815], ["P", 0.8868, 0.1301, 0.3785], ["P", 0.6172, 0.8801, 0.379], ["P", 0.8818, 0.6281, 0.3701], ["Ga", 0.9985, 0.2493, 0.334], ["In", 0.2581, 0.0079, 0.3339], ["Ga", 0.0004, 0.7491, 0.3317], ["In", 0.2555, 0.5031, 0.3367], ["Ga", 0.5039, 0.2589, 0.3373], ["In", 0.75, 0.0044, 0.3363], ["Ga", 0.5041, 0.7529, 0.3365], ["In", 0.7437, 0.4938, 0.3345], ["P", 0.1144, 0.125, 0.293], ["P", 0.3856, 0.375, 0.293], ["P", 0.1144, 0.625, 0.293], ["P", 0.3856, 0.875, 0.293], ["P", 0.6144, 0.125, 0.293], ["P", 0.8856, 0.375, 0.293], ["P", 0.6144, 0.625, 0.293], ["P", 0.8856, 0.875, 0.293], ["Ga", 0.0, 0.0, 0.2511], ["In", 0.25, 0.25, 0.2511], ["Ga", 0.0, 0.5, 0.2511], ["In", 0.25, 0.75, 0.2511], ["Ga", 0.5, 0.0, 0.2511], ["In", 0.75, 0.25, 0.2511], ["Ga", 0.5, 0.5, 0.2511], ["In", 0.75, 0.75, 0.2511], ["P", 0.1144, 0.375, 0.2093], ["P", 0.3856, 0.125, 0.2093], ["P", 0.1144, 0.875, 0.2093], ["P", 0.3856, 0.625, 0.2093], ["P", 0.6144, 0.375, 0.2093], ["P", 0.8856, 0.125, 0.2093], ["P", 0.6144, 0.875, 0.2093], ["P", 0.8856, 0.625, 0.2093], ["Ga", 0.0, 0.25, 0.1674], ["In", 0.25, 0.0, 0.1674], ["Ga", 0.0, 0.75, 0.1674], ["In", 0.25, 0.5, 0.1674], ["Ga", 0.5, 0.25, 0.1674], ["In", 0.75, 0.0, 0.1674], ["Ga", 0.5, 0.75, 0.1674], ["In", 0.75, 0.5, 0.1674], ["P", 0.1144, 0.125, 0.1256], ["P", 0.3856, 0.375, 0.1256], ["P", 0.1144, 0.625, 0.1256], ["P", 0.3856, 0.875, 0.1256], ["P", 0.6144, 0.125, 0.1256], ["P", 0.8856, 0.375, 0.1256], ["P", 0.6144, 0.625, 0.1256], ["P", 0.8856, 0.875, 0.1256], ["Ga", 0.0038, 0.9974, 0.0823], ["In", 0.2471, 0.2525, 0.0852], ["Ga", 0.0031, 0.5023, 0.0825], ["In", 0.2464, 0.7566, 0.0795], ["Ga", 0.4979, 0.9964, 0.0829], ["In", 0.7539, 0.2465, 0.0858], ["Ga", 0.5025, 0.4994, 0.0835], ["In", 0.7514, 0.7458, 0.0818], ["P", 0.1211, 0.3785, 0.0407], ["P", 0.3782, 0.1245, 0.0462], ["P", 0.1186, 0.8908, 0.0351], ["P", 0.3905, 0.6273, 0.0406], ["P", 0.6162, 0.3656, 0.0463], ["P", 0.896, 0.1333, 0.043], ["P", 0.6161, 0.8723, 0.039], ["P", 0.8906, 0.6229, 0.0384], ["Ga", 0.0179, 0.2495, 0.9975], ["In", 0.2446, 0.05, 0.9902], ["Ga", 0.9811, 0.781, 0.9967], ["In", 0.2767, 0.4833, 0.9988], ["Ga", 0.4894, 0.2463, 0.0022], ["In", 0.7444, 0.0256, 0.0047], ["Ga", 0.5294, 0.7217, 0.9974], ["In", 0.7722, 0.4646, 0.0027], ["O", 0.5993, 0.1192, 0.9812], ["O", 0.3115, 0.7997, 0.874], ["O", 0.3607, 0.0769, 0.5892], ["Ti", 0.758, 0.4862, 0.6478], ["Ti", 0.4866, 0.1534, 0.6145], ["O", 0.0825, 0.6249, 0.4379], ["Ge", 0.1353, 0.6497, 0.9331], ["Ge", 0.8727, 0.249, 0.9209], ["O", 0.7611, 0.9426, 0.6615], ["Ge", 0.7399, 0.2387, 0.6682], ["O", 0.41, 0.8467, 0.5863], ["Ti", 0.5797, 0.389, 0.5006], ["O", 0.8887, 0.9643, 0.5705], ["O", 0.8391, 0.1974, 0.5635], ["Ge", 0.3914, 0.6876, 0.7759], ["Ti", 0.3476, 0.9824, 0.5474], ["O", 0.5848, 0.0858, 0.4545], ["O", 0.1678, 0.5067, 0.7049], ["Ti", 0.1268, 0.7428, 0.5586], ["O", 0.7556, 0.632, 0.6677], ["O", 0.4608, 0.7171, 0.5077], ["O", 0.101, 0.8281, 0.8259], ["O", 0.6651, 0.1499, 0.7016], ["Ge", 0.8494, 0.9483, 0.9276], ["O", 0.9469, 0.5743, 0.7231], ["O", 0.0111, 0.2342, 0.8998], ["O", 0.5279, 0.6254, 0.7864], ["O", 0.0001, 0.6924, 0.953], ["Ti", 0.1498, 0.2418, 0.5973], ["Ti", 0.3168, 0.8756, 0.9235], ["Ti", 0.5603, 0.4715, 0.9526], ["O", 0.4742, 0.9365, 0.9018], ["O", 0.9967, 0.0002, 0.6527], ["O", 0.8757, 0.9013, 0.977], ["Ge", 0.2387, 0.6415, 0.6986], ["Ti", 0.0128, 0.9459, 0.8447], ["O", 0.5256, 0.1518, 0.8979], ["O", 0.3703, 0.9181, 0.4412], ["O", 0.2317, 0.7629, 0.9492], ["O", 0.1606, 0.1878, 0.6524], ["O", 0.5969, 0.4815, 0.6383], ["O", 0.9603, 0.073, 0.7196], ["Ti", 0.0072, 0.7378, 0.4654], ["O", 0.5711, 0.1595, 0.5675], ["Ti", 0.6267, 0.9979, 0.6974], ["Ge", 0.5316, 0.8845, 0.6184], ["O", 0.5397, 0.6466, 0.5798], ["O", 0.2856, 0.2161, 0.8776], ["O", 0.0171, 0.0051, 0.5082], ["O", 0.2687, 0.6405, 0.6477], ["O", 0.7057, 0.3996, 0.4636], ["O", 0.0198, 0.3106, 0.7046], ["O", 0.5675, 0.4781, 0.8995], ["Ti", 0.4931, 0.9638, 0.787], ["O", 0.5914, 0.7906, 0.6524], ["O", 0.2766, 0.6583, 0.5623], ["O", 0.6113, 0.6623, 0.4428], ["Ti", 0.9512, 0.4662, 0.5835], ["Ti", 0.6534, 0.6394, 0.8195], ["O", 0.7709, 0.7237, 0.7962], ["Ge", 0.2784, 0.3021, 0.6733], ["Ti", 0.8256, 0.5057, 0.4859], ["Ge", 0.4184, 0.7124, 0.5573], ["O", 0.7026, 0.7882, 0.512], ["O", 0.8835, 0.9628, 0.8138], ["Ti", 0.8899, 0.9422, 0.6985], ["O", 0.631, 0.9242, 0.5819], ["Ge", 0.0119, 0.9766, 0.602], ["O", 0.914, 0.4247, 0.4449], ["O", 0.0241, 0.3306, 0.583], ["O", 0.5763, 0.3982, 0.5586], ["O", 0.6034, 0.7228, 0.8617], ["O", 0.4337, 0.397, 0.9792], ["Ti", 0.7031, 0.2706, 0.5717], ["Ti", 0.011, 0.1647, 0.6793], ["O", 0.3981, 0.2599, 0.638], ["O", 0.1187, 0.1637, 0.967], ["O", 0.1283, 0.6398, 0.8816], ["O", 0.2316, 0.3037, 0.4709], ["O", 0.792, 0.7585, 0.594], ["O", 0.5115, 0.9861, 0.7332], ["Ti", 0.308, 0.2458, 0.511], ["O", 0.6486, 0.2345, 0.6267], ["Ti", 0.8774, 0.098, 0.5213], ["Ge", 0.6526, 0.3912, 0.8669], ["O", 0.7093, 0.8892, 0.9203], ["O", 0.9301, 0.8369, 0.7446], ["Ti", 0.7869, 0.8778, 0.7829], ["O", 0.0225, 0.7333, 0.5197], ["Ti", 0.5751, 0.8137, 0.9046], ["O", 0.3916, 0.9465, 0.9689], ["O", 0.879, 0.1765, 0.4771], ["O", 0.0915, 0.0962, 0.5827], ["Ti", 0.7542, 0.8739, 0.5551], ["Ti", 0.5893, 0.1093, 0.5072], ["Ge", 0.9833, 0.7203, 0.7159], ["O", 0.4413, 0.0859, 0.8174], ["O", 0.4968, 0.7391, 0.9442], ["O", 0.2266, 0.8735, 0.533], ["O", 0.6716, 0.3713, 0.9602], ["O", 0.9436, 0.4934, 0.6431], ["O", 0.4803, 0.9915, 0.5208], ["O", 0.7602, 0.3796, 0.6877], ["O", 0.8544, 0.6529, 0.4651], ["O", 0.1852, 0.5151, 0.9495], ["O", 0.267, 0.0864, 0.5097], ["Ti", 0.7627, 0.7744, 0.6453], ["Ti", 0.2082, 0.7226, 0.8446], ["O", 0.2518, 0.2881, 0.5594], ["O", 0.6395, 0.9232, 0.8012], ["Ti", 0.4405, 0.1959, 0.8569], ["O", 0.3759, 0.4778, 0.5934], ["O", 0.7461, 0.9421, 0.7321], ["O", 0.0838, 0.8401, 0.5971], ["O", 0.7726, 0.3109, 0.8874], ["Ge", 0.6078, 0.6793, 0.4952], ["O", 0.7354, 0.0179, 0.5176], ["O", 0.907, 0.4861, 0.5305], ["O", 0.8781, 0.1965, 0.6518], ["O", 0.5164, 0.015, 0.6472], ["O", 0.4787, 0.4669, 0.4682], ["O", 0.6704, 0.5482, 0.5123], ["O", 0.8996, 0.3237, 0.9673], ["O", 0.8258, 0.1017, 0.9368], ["O", 0.1441, 0.8341, 0.4609], ["O", 0.9202, 0.8607, 0.4362], ["O", 0.1044, 0.072, 0.8532], ["Ti", 0.1542, 0.1475, 0.8977], ["O", 0.3842, 0.1748, 0.9614], ["O", 0.0846, 0.5819, 0.5836], ["O", 0.6808, 0.253, 0.515], ["O", 0.2177, 0.0045, 0.9207], ["O", 0.4665, 0.2523, 0.5015], ["O", 0.7889, 0.4197, 0.5959], ["O", 0.1235, 0.0654, 0.4389], ["Ti", 0.1537, 0.9776, 0.4881], ["Ge", 0.5261, 0.497, 0.5945], ["Ti", 0.2352, 0.5363, 0.6087], ["O", 0.3671, 0.6629, 0.7252], ["O", 0.1349, 0.7489, 0.7117], ["O", 0.955, 0.9107, 0.8943], ["O", 0.1919, 0.3976, 0.6328], ["O", 0.7096, 0.4961, 0.8343], ["O", 0.9187, 0.787, 0.6728], ["Ti", 0.0186, 0.4619, 0.6912], ["O", 0.2762, 0.6344, 0.8047], ["Ti", 0.4887, 0.0705, 0.9434], ["O", 0.5446, 0.3115, 0.8415], ["O", 0.3958, 0.838, 0.7876], ["O", 0.6268, 0.5922, 0.9842]]}, "structure_after_r2scan": {"lattice_angstrom": [[11.355, 0.0, 0.0], [0.0, 11.355, 0.0], [0.0, 0.0, 33.911]], "sites_fractional": [["Ga", 0.0013, 0.9826, 0.4124], ["In", 0.2116, 0.2147, 0.4202], ["Ga", 0.002, 0.507, 0.4117], ["In", 0.2689, 0.7861, 0.4192], ["Ga", 0.4899, 0.9999, 0.4213], ["In", 0.8003, 0.2685, 0.4341], ["Ga", 0.5252, 0.5236, 0.4218], ["In", 0.7636, 0.7556, 0.4193], ["P", 0.1149, 0.3686, 0.3761], ["P", 0.3842, 0.1357, 0.379], ["P", 0.1199, 0.8702, 0.3693], ["P", 0.3867, 0.6306, 0.3807], ["P", 0.6219, 0.3721, 0.3813], ["P", 0.8846, 0.1304, 0.3794], ["P", 0.6163, 0.8788, 0.3796], ["P", 0.8806, 0.6278, 0.3713], ["Ga", 0.998, 0.2488, 0.3348], ["In", 0.2583, 0.0075, 0.3349], ["Ga", 0.9993, 0.7477, 0.3323], ["In", 0.254, 0.5014, 0.3371], ["Ga", 0.5028, 0.257, 0.3373], ["In", 0.7494, 0.0028, 0.3368], ["Ga", 0.503, 0.7521, 0.3372], ["In", 0.7442, 0.4933, 0.3352], ["P", 0.1144, 0.125, 0.293], ["P", 0.3856, 0.375, 0.293], ["P", 0.1144, 0.625, 0.293], ["P", 0.3856, 0.875, 0.293], ["P", 0.6144, 0.125, 0.293], ["P", 0.8856, 0.375, 0.293], ["P", 0.6144, 0.625, 0.293], ["P", 0.8856, 0.875, 0.293], ["Ga", 0.0, 0.0, 0.2511], ["In", 0.25, 0.25, 0.2511], ["Ga", 0.0, 0.5, 0.2511], ["In", 0.25, 0.75, 0.2511], ["Ga", 0.5, 0.0, 0.2511], ["In", 0.75, 0.25, 0.2511], ["Ga", 0.5, 0.5, 0.2511], ["In", 0.75, 0.75, 0.2511], ["P", 0.1144, 0.375, 0.2093], ["P", 0.3856, 0.125, 0.2093], ["P", 0.1144, 0.875, 0.2093], ["P", 0.3856, 0.625, 0.2093], ["P", 0.6144, 0.375, 0.2093], ["P", 0.8856, 0.125, 0.2093], ["P", 0.6144, 0.875, 0.2093], ["P", 0.8856, 0.625, 0.2093], ["Ga", 0.0, 0.25, 0.1674], ["In", 0.25, 0.0, 0.1674], ["Ga", 0.0, 0.75, 0.1674], ["In", 0.25, 0.5, 0.1674], ["Ga", 0.5, 0.25, 0.1674], ["In", 0.75, 0.0, 0.1674], ["Ga", 0.5, 0.75, 0.1674], ["In", 0.75, 0.5, 0.1674], ["P", 0.1144, 0.125, 0.1256], ["P", 0.3856, 0.375, 0.1256], ["P", 0.1144, 0.625, 0.1256], ["P", 0.3856, 0.875, 0.1256], ["P", 0.6144, 0.125, 0.1256], ["P", 0.8856, 0.375, 0.1256], ["P", 0.6144, 0.625, 0.1256], ["P", 0.8856, 0.875, 0.1256], ["Ga", 0.0039, 0.9957, 0.0825], ["In", 0.2463, 0.2524, 0.0853], ["Ga", 0.0032, 0.5004, 0.083], ["In", 0.2469, 0.755, 0.08], ["Ga", 0.4991, 0.9941, 0.0829], ["In", 0.757, 0.2444, 0.0858], ["Ga", 0.5032, 0.4981, 0.0839], ["In", 0.7502, 0.7466, 0.082], ["P", 0.1176, 0.3749, 0.0405], ["P", 0.3745, 0.1191, 0.0469], ["P", 0.1162, 0.8855, 0.0357], ["P", 0.389, 0.6231, 0.0413], ["P", 0.6132, 0.3603, 0.0469], ["P", 0.8959, 0.1299, 0.0427], ["P", 0.6149, 0.8711, 0.0386], ["P", 0.8872, 0.6183, 0.0399], ["Ga", 0.0152, 0.2451, 0.9964], ["In", 0.2398, 0.0416, 0.9906], ["Ga", 0.9767, 0.7721, 0.9987], ["In", 0.2758, 0.4775, 0.9998], ["Ga", 0.4837, 0.2387, 0.0021], ["In", 0.7413, 0.0265, 0.0039], ["Ga", 0.5287, 0.7159, 0.9984], ["In", 0.7691, 0.4614, 0.003], ["O", 0.5914, 0.1148, 0.9813], ["O", 0.2947, 0.7918, 0.875], ["O", 0.3592, 0.072, 0.5905], ["Ti", 0.7479, 0.4831, 0.6481], ["Ti", 0.4833, 0.1499, 0.6164], ["O", 0.0811, 0.6227, 0.4396], ["Ge", 0.1291, 0.6365, 0.9352], ["Ge", 0.861, 0.2377, 0.9218], ["O", 0.7483, 0.9372, 0.6654], ["Ge", 0.735, 0.2363, 0.6703], ["O", 0.4057, 0.843, 0.587], ["Ti", 0.575, 0.3853, 0.5013], ["O", 0.8818, 0.9637, 0.5727], ["O", 0.8334, 0.1964, 0.5648], ["Ge", 0.3792, 0.6711, 0.7779], ["Ti", 0.344, 0.9788, 0.5487], ["O", 0.5834, 0.0854, 0.4552], ["O", 0.1414, 0.4964, 0.704], ["Ti", 0.1215, 0.7407, 0.5603], ["O", 0.7474, 0.6273, 0.6688], ["O", 0.4551, 0.7127, 0.5087], ["O", 0.083, 0.8104, 0.8266], ["O", 0.6556, 0.1537, 0.7042], ["Ge", 0.8424, 0.9355, 0.9301], ["O", 0.9247, 0.5696, 0.7272], ["O", 0.9978, 0.2185, 0.9], ["O", 0.5172, 0.6129, 0.7887], ["O", 0.995, 0.6803, 0.9556], ["Ti", 0.143, 0.2402, 0.5993], ["Ti", 0.3084, 0.8629, 0.9247], ["Ti", 0.5558, 0.4681, 0.9533], ["O", 0.4648, 0.9216, 0.9024], ["O", 0.9874, 0.9927, 0.655], ["O", 0.8715, 0.8916, 0.9793], ["Ge", 0.2211, 0.6274, 0.701], ["Ti", 0.0011, 0.931, 0.8467], ["O", 0.515, 0.1375, 0.8975], ["O", 0.3694, 0.9169, 0.4415], ["O", 0.2281, 0.7479, 0.9512], ["O", 0.1529, 0.1847, 0.6549], ["O", 0.5873, 0.4755, 0.6393], ["O", 0.9583, 0.0637, 0.7227], ["Ti", 0.0044, 0.7355, 0.4669], ["O", 0.5676, 0.1577, 0.5689], ["Ti", 0.6205, 0.0004, 0.7011], ["Ge", 0.5256, 0.8819, 0.6197], ["O", 0.5343, 0.641, 0.5799], ["O", 0.2736, 0.2027, 0.8798], ["O", 0.0102, 0.0001, 0.5102], ["O", 0.2562, 0.6317, 0.6505], ["O", 0.7016, 0.398, 0.4637], ["O", 0.0024, 0.301, 0.7078], ["O", 0.5559, 0.466, 0.9001], ["Ti", 0.4784, 0.9517, 0.788], ["O", 0.5827, 0.7796, 0.6513], ["O", 0.2704, 0.6563, 0.5641], ["O", 0.6077, 0.6613, 0.4439], ["Ti", 0.9454, 0.4645, 0.5849], ["Ti", 0.6448, 0.6273, 0.8208], ["O", 0.7603, 0.7143, 0.7976], ["Ge", 0.2719, 0.298, 0.6748], ["Ti", 0.8217, 0.5032, 0.4869], ["Ge", 0.4126, 0.7082, 0.5584], ["O", 0.6973, 0.7864, 0.5134], ["O", 0.8674, 0.9543, 0.818], ["Ti", 0.8809, 0.9377, 0.7018], ["O", 0.6262, 0.924, 0.5838], ["Ge", 0.0046, 0.9732, 0.6044], ["O", 0.9112, 0.4219, 0.4463], ["O", 0.0166, 0.328, 0.5846], ["O", 0.5697, 0.3948, 0.5593], ["O", 0.5971, 0.7102, 0.8636], ["O", 0.4319, 0.3902, 0.9802], ["Ti", 0.6967, 0.2687, 0.5731], ["Ti", 0.0049, 0.1578, 0.6824], ["O", 0.3928, 0.2544, 0.6397], ["O", 0.115, 0.1572, 0.9663], ["O", 0.1174, 0.6262, 0.8839], ["O", 0.2257, 0.3008, 0.4726], ["O", 0.7866, 0.7572, 0.5958], ["O", 0.5021, 0.9828, 0.7351], ["Ti", 0.3024, 0.2425, 0.5126], ["O", 0.6446, 0.2332, 0.6285], ["Ti", 0.8722, 0.0954, 0.5233], ["Ge", 0.6397, 0.3776, 0.8676], ["O", 0.6995, 0.8814, 0.9238], ["O", 0.9169, 0.8311, 0.7479], ["Ti", 0.7739, 0.8704, 0.7859], ["O", 0.018, 0.731, 0.521], ["Ti", 0.5689, 0.8026, 0.9059], ["O", 0.3867, 0.936, 0.97], ["O", 0.8775, 0.173, 0.4788], ["O", 0.0855, 0.0926, 0.5856], ["Ti", 0.7488, 0.8717, 0.5571], ["Ti", 0.5852, 0.1074, 0.5082], ["Ge", 0.969, 0.7132, 0.7195], ["O", 0.4245, 0.0728, 0.8186], ["O", 0.4922, 0.7251, 0.9451], ["O", 0.2212, 0.8701, 0.5347], ["O", 0.6686, 0.3688, 0.9603], ["O", 0.9349, 0.4901, 0.6447], ["O", 0.4762, 0.9894, 0.5218], ["O", 0.7617, 0.3781, 0.6886], ["O", 0.8517, 0.6507, 0.4665], ["O", 0.1801, 0.5014, 0.9509], ["O", 0.2618, 0.083, 0.5112], ["Ti", 0.7531, 0.7707, 0.6472], ["Ti", 0.1933, 0.7092, 0.8464], ["O", 0.2448, 0.2826, 0.5608], ["O", 0.6231, 0.9099, 0.8032], ["Ti", 0.4263, 0.1835, 0.8576], ["O", 0.3683, 0.4744, 0.594], ["O", 0.7393, 0.9481, 0.7363], ["O", 0.0768, 0.8368, 0.5989], ["O", 0.7572, 0.2927, 0.8881], ["Ge", 0.6032, 0.677, 0.4966], ["O", 0.7301, 0.0165, 0.5195], ["O", 0.902, 0.4832, 0.5317], ["O", 0.8704, 0.1857, 0.6544], ["O", 0.5123, 0.0106, 0.6493], ["O", 0.4742, 0.4615, 0.4681], ["O", 0.6656, 0.5445, 0.5128], ["O", 0.8926, 0.3154, 0.9672], ["O", 0.8179, 0.0898, 0.9396], ["O", 0.1412, 0.8327, 0.4623], ["O", 0.9168, 0.8592, 0.4377], ["O", 0.0965, 0.0526, 0.8557], ["Ti", 0.1431, 0.1338, 0.9], ["O", 0.3774, 0.1652, 0.9616], ["O", 0.0783, 0.5787, 0.5848], ["O", 0.676, 0.2519, 0.5155], ["O", 0.2087, 0.9913, 0.9236], ["O", 0.4612, 0.2481, 0.5029], ["O", 0.7818, 0.4178, 0.5968], ["O", 0.1194, 0.0632, 0.4411], ["Ti", 0.1475, 0.9751, 0.4905], ["Ge", 0.5178, 0.4927, 0.5952], ["Ti", 0.2269, 0.5315, 0.61], ["O", 0.35, 0.6361, 0.7282], ["O", 0.1216, 0.7366, 0.7159], ["O", 0.9456, 0.8946, 0.8965], ["O", 0.1891, 0.3898, 0.6326], ["O", 0.7, 0.4832, 0.8359], ["O", 0.9082, 0.7826, 0.6763], ["Ti", 0.9898, 0.4537, 0.6949], ["O", 0.2667, 0.6195, 0.8081], ["Ti", 0.4809, 0.0598, 0.9439], ["O", 0.5299, 0.3, 0.8423], ["O", 0.3834, 0.8235, 0.7862], ["O", 0.6266, 0.5871, 0.9857]]}, "definitions": "The barrier for holes is the channel's valence edge less the insulator's, and that for electrons is the insulator's conduction edge less the channel's. By our own rule, the glass's valence edge passes over one filled level for every 20 anions, which in oxides usually puts it 0.2 to 0.7 eV under the highest, and with nitrogen can put it further. Its conduction edge passes over up to as many empty levels that are spread over fewer than ten atoms.", "run_times": ["r²SCAN and HSE06 on the channel's crystal in our DFT code (8 atoms): 85 s on 16 vCPUs (Intel Xeon).", "melt, quench and vibrations of the glass with PET-MAD, 6 runs (108 atoms): 2,069 to 2,757 s each on 4 vCPUs (AMD EPYC).", "r²SCAN relaxation of the glass in our DFT code, 6 runs (108 atoms): 284 to 808 s each on 16 vCPUs (AMD EPYC, Intel Xeon).", "levels of the glass in our DFT code, once with HSE06 and twice with dielectric-dependent PBE0, 6 runs (108 atoms): 368 to 1,168 s each on 16 vCPUs (AMD EPYC, Intel Xeon).", "melt and quench of the insulator on the channel with PET-MAD, 10 runs (238 atoms): 1,126 to 1,318 s each on 16 vCPUs (AMD EPYC).", "r²SCAN relaxation of the stack in our DFT code, 10 runs (238 atoms): 188 to 605 s each on 16 vCPUs (AMD EPYC, Intel Xeon)."]}